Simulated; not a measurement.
{"formula": "CoNpI6", "space_group": "C2/m", "property": "magnetic ground state among collinear orders", "method": {"name": "r²SCAN+U+rVV10 (U = 2.3 eV on Co)", "program": "dft", "known_error": "On oxides and halides with a U in our tests, it told rightly whether a magnet has a net moment or is an antiferromagnet in 158 of 184, missed measured ordered moments by 0.3 μB on average, and gave an order to 10 of 11 that really have none."}, "notes": ["The moments are spins alone, and a site's is that within a sphere whose radius is about 0.4 of its atom's shortest bond.", "A label such as I1 counts that element's sites, in the structure's order.", "The values with spin–orbit coupling rest on a further run, with no atom moved and the spins started along c. All the others leave it out. A small change in an actinide's spin doesn't show that the coupling matters little.", "A partly filled 5f shell has several states in r²SCAN, and a calculation can end in one that is up to 0.1 eV per atom above the lowest, with another gap and another ranking of the magnetic orders.", "The moments on neptunium are the spins alone, without the orbital moment, which opposes the spin and is usually as large or larger. The real moments on neptunium, and their order, may be quite different, or they may vanish.", "r²SCAN puts the filled 5f levels of neptunium too high and the empty ones too low, so the real gap may be much wider than r²SCAN's, as it was by 1.5 to 2 eV in our tests of three dioxides."], "caution": "Some of these results are doubtful; see the notes after them.", "structure": {"cell": {"a": 7.215, "b": 12.546, "c": 6.971, "beta": 90.12}, "sites": [["Co", "2a", 0, 0, 0], ["Np", "2c", 0, 0, 0.5], ["I", "4i", 0.3233, 0, 0.7654], ["I", "8j", 0.1584, 0.1614, 0.2327]], "relaxed_in": "r²SCAN+U+rVV10 (U = 2.3 eV on Co)", "starting_structure": "a calculated one from the Alexandria database"}, "values": {"magnetic_order": "antiferromagnetic", "kind_of_order_is_decided_in_this_method": true, "net_moment_μB_per_formula_unit": 0.0, "site_moments_μB": {"Co": [2.62, -2.62], "Np": [3.14, -3.14], "I1": [0.08, -0.08], "I2": [0.08, -0.08]}, "with_spin_orbit": {"sizes_of_spin_moments_μB": {"Co": 2.61, "Np": 2.99}}, "without_it_on_the_same_k_points": {"sizes_of_spin_moments_μB": {"Co": 2.62, "Np": 3.14}}, "list_of_orders": [{"order": "the ground state's order (spins opposed in all of the Co–Np pairs at 3.48 Å, all of the Co–Co pairs at 7.22 Å and half at 7.24 Å)", "energy_meV_per_magnetic_atom": -100}, {"order": "spins opposed in none of the Co–Np pairs at 3.48 Å, all of the Co–Co pairs at 7.22 Å and half at 7.24 Å", "energy_meV_per_magnetic_atom": -89}, {"order": "spins opposed in all of the Co–Np pairs at 3.48 Å, none of the Co–Co pairs at 7.22 Å and all at 7.24 Å", "energy_meV_per_magnetic_atom": -48}, {"order": "parallel spins", "energy_meV_per_magnetic_atom": 0}, {"order": "Co opposed to Np (spins opposed in all of the Co–Np pairs at 3.48 Å, none of the Co–Co pairs at 7.22 Å and none at 7.24 Å)", "energy_meV_per_magnetic_atom": 39}]}, "ground_state": {"method": "r²SCAN+U+rVV10", "program": "dft", "energy_above_hull_meV_per_atom": 11}, "notes_on_the_results": {"notes": ["By their coarse meshes of k-points, the list's energies can be several meV off.", "The crystal's relaxation moved far from the starting structure.", "The crystal's structure is within 0.1 Å of space group P-31m.", "Spins are opposed in all of the Co–Np pairs at 3.49 Å. The spins form alternating (1 1 −2) layers, 3.0 Å apart.", "This is the lowest state found from 14 collinear starts. The list's distances and energies, per Co or Np atom, are from rougher runs with fewer k-points, on the structure relaxed from parallel spins. With the two compared states relaxed and with the full k-points, this state lies 13.1 meV per Co or Np atom below parallel spins. The list leaves out further states, from −36 up.", "The list's differences are far larger than the final runs', so its states probably have other fillings of the orbitals, and those differences aren't couplings of the spins.", "The electrons with a U may settle in several states, and this is the lowest that a search found in this cell."]}}